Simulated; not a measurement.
{"material": "amorphous Al₀.₆Dy₀.₄O₁.₅ on GaN", "family": "amorphous insulators on GaN and silicon carbide", "design": {"channel": "GaN", "host": "Al", "guest": "Dy", "share": 0.4, "nitrogen": 0}, "what": "band alignment of amorphous Al₀.₆Dy₀.₄O₁.₅ on GaN(0001)", "method": "The line-up is the mean of 10 stacks in r²SCAN, and the insulator's edges are the median of 6 vibrating cells in dielectric-dependent PBE0. All were quenched with the learned potential PET-MAD. The channel's edges are HSE06's, with spin–orbit coupling. The code is our DFT code, but for the channel's lattice and spin–orbit shift and the permittivity, which are VASP's. The interfaces are abrupt, with no interlayer. A stack has a gap if r²SCAN gives it over 0.3 eV at its one k-point. The others are averaged in, and the barriers are unsound if they are the majority. The optical permittivity is from r²SCAN in VASP.", "check_against_measurements": {"summary": "Barriers for holes were compared with 18 photoemission values from three groups, mostly of simple oxides on GaN. A change of insulator within one group's values was 0.63 eV off, against 1.03 eV for predicting no change, but among the metal oxides alone it was hardly better than predicting no change. Barriers for electrons failed the same check (1.6 eV off, no better than no change), and oxynitrides, the interface's own dipole and the other properties are unchecked.", "properties": {"barrier for holes": {"bar": "missed, with an error in a change of 0.63 eV, where 0.5 was allowed and predicting no change gives 1.03", "least_change_taken_as_resolved": "0.65 eV"}}, "failed": {"barrier for electrons": "an error in a change of 1.63 eV, against a bar of 0.50 and 1.60 for predicting no change"}}, "known_limit": "Against 12 measured cases on GaN and SiC, ten of this method's conduction edges were within about 0.8 eV, as often high as low. MgO's was about 3 eV too low, and that of an oxide of Al and Ti 1.5 eV too high. So a change in the barrier for electrons between insulators was no better than predicting none. Where our DFT code holds a lanthanide's 4f shell in the core, it uses pslibrary's PAW files with an added f projector. That projector was set by agreement with VASP, so a repeat in VASP isn't wholly independent.", "caveats": ["The learned potential treated Dy as Y. DFT has Dy with its 4f shell in the core, so the edges leave out any 4f levels.", "By our own rule, a cell is partly crystallised if its cations' strongest Bragg peak is over half a perfect crystal's. Glassy ones have 0.15 to 0.4 of it, and some lie between.", "The hybrid's gaps of these glasses can miss those of real films by about 2 eV either way. Silica's is 9.9 eV against a measured 8.9 (Afanas'ev and Stesmans, 2000), and MgO's barriers on GaN are 2.3 eV for holes and 0.1 for electrons, against a measured 1.2 and 2.8 (Supardan and colleagues, 2019)."], "against_photoemission": "This very pair wasn't compared. In the check's Al₂O₃ on GaN, the insulator's conduction edge over the channel's valence edge is 0.13 eV above the median of 3 series of measurements (whose values span 0.8 eV), and the barrier for holes is within 0.1 eV of the median of 2 series of measurements (whose values span 0.8 eV). In the check's Al₀.₆₄Ti₀.₃₆O₁.₆₈ on GaN, the insulator's conduction edge over the channel's valence edge is 1.55 eV above one group's measured value, and the barrier for holes is 0.66 eV above one group's measured value. This design may miss by another amount.", "percent_of_stacks_with_a_gap": 100.0, "channel_gap_ev": 3.154, "values": {"electron_barrier_ev": 2.098, "hole_barrier_ev": 1.274, "insulator_gap_ev": 6.526, "density_g_cm3": 5.436, "optical_permittivity": 3.145}, "standard_errors_of_sampling": {"electron_barrier_ev": 0.115, "hole_barrier_ev": 0.115, "insulator_gap_ev": 0.073, "density_g_cm3": 0.053, "optical_permittivity": 0.032}, "partly_crystallised_but_counted_with_the_rest": {"stacks": "0 of 10", "cells_of_the_glass": "0 of 6"}, "definitions": "The barrier for holes is the channel's valence edge less the insulator's, and that for electrons is the insulator's conduction edge less the channel's. By our own rule, the glass's valence edge passes over one filled level for every 20 anions, which in oxides usually puts it 0.2 to 0.7 eV under the highest, and with nitrogen can put it further. Its conduction edge passes over up to as many empty levels that are spread over fewer than ten atoms.", "run_times": ["r²SCAN and HSE06 on the channel's crystal in our DFT code (4 atoms): 11 s on 16 vCPUs (Intel Xeon).", "melt, quench and vibrations of the glass with PET-MAD, 6 runs (110 atoms): 1,160 to 1,350 s each on 4 vCPUs (Intel Xeon).", "r²SCAN relaxation of the glass in our DFT code, 6 runs (110 atoms): 170 to 516 s each on 16 vCPUs (Intel Xeon).", "levels of the glass in our DFT code, once with HSE06 and twice with dielectric-dependent PBE0, 6 runs (110 atoms): 285 to 752 s each on 16 vCPUs (Intel Xeon).", "melt and quench of the insulator on the channel with PET-MAD, 10 runs (297 atoms): 552 to 1,743 s each on 16 vCPUs (AMD EPYC, Intel Xeon).", "r²SCAN relaxation of the stack in our DFT code, 10 runs (387 atoms): 544 to 1,242 s each on 16 vCPUs (Intel Xeon)."]}